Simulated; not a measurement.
{"formula": "Sc2Pd3Zn4", "space_group": "C2/m", "property": "orbital make-up of the electronic states", "method": {"name": "r²SCAN, with Löwdin's projections of the states", "program": "our DFT code", "known_error": "In our tests on 61 crystals, our DFT code and VASP agreed within 0.05 eV on a centre and 1 point on a share nine times in ten, but another choice of orbitals often changes a share by 10 to 60% of itself, and typically moves a centre by 0.1 eV, or by 0.3 for an early metal's d and 0.7 for a metal's p."}, "notes": ["Our DFT code projects the states on free atoms' orbitals, made orthogonal by Löwdin's method, and our own script averages over energy, so counts and shares are approximate.", "A shell's centre is the mean energy of the middle 80% of its filled states, over all its element's atoms, and its marks are the means around their 10% and 90% points. Its count includes its share of the bonds, so a formally empty shell has one too.", "In our tests against measurement (in arXiv:1505.05245 and arXiv:2007.11150), r²SCAN put the d states of Zn and Cd 1.6 to 3.2 eV too high.", "Energies are from the Fermi level, and states are counted down to −12 eV, or −17 for Sc 3d and Zn 3d. A shell may have gaps between its marks, so its centre is a mean and needn't be a level. Weight in a distant band can pull a mark far out, and the centre too.", "Densities of states are of both spins, and are converged to about 5%, except beside narrow peaks and in dips. Those at the Fermi level are averaged over about 0.1 eV, so beside a steep edge they take in its tail.", "The d shell of Sc is wide enough to take in part of the neighbours' states, so its weight in the filled states and at the Fermi level can be too high."], "caution": "Some of these results are doubtful; see the notes after them.", "values": {"filled_shells": {"Sc 3d": {"electrons_per_atom": 2.1, "centre_eV": -2.46, "lower_mark_eV": -5.8, "upper_mark_eV": -0.4}, "Pd 4d": {"electrons_per_atom": 9.4, "centre_eV": -3.53, "lower_mark_eV": -5.0, "upper_mark_eV": -2.3}, "Zn 3d": {"electrons_per_atom": 10.0, "centre_eV": -7.63, "lower_mark_eV": -7.9, "upper_mark_eV": -7.3}}, "states_at_the_fermi_level_per_eV_per_atom": 0.29, "mean_states_per_eV_per_atom_in_ranges_from_the_fermi_level": {"−1.5 to 0 eV": 0.38, "−0.3 to 0 eV": 0.33, "0 to 0.3 eV": 0.3, "0 to 1.5 eV": 0.52}, "shares_at_the_fermi_level_percent": {"Sc 3d": 40, "Pd 4d": 15, "Zn 3d": 1, "the rest": 44}, "states_at_the_fermi_level_per_eV_per_atom_of_its_element": {"Sc 3d": 0.53, "Pd 4d": 0.13, "Zn 3d": 0.005}}, "structure": {"cell": {"a": 8.84, "b": 3.945, "c": 8.423, "beta": 107.65}, "sites": [["Sc", "4i", 0.3284, 0, 0.7675], ["Pd", "2a", 0, 0, 0], ["Pd", "4i", 0.333, 0, 0.4292], ["Zn", "4i", 0.0092, 0, 0.3501], ["Zn", "4i", 0.3358, 0, 0.1067]], "relaxed_in": "r²SCAN", "starting_structure": "a calculated one from the Alexandria database"}, "ground_state": {"method": "r²SCAN", "program": "our DFT code", "energy_above_hull_meV_per_atom": 30, "magnetic_order": "none"}, "notes_on_the_results": {"notes": ["Within 1.5 eV of the Fermi level the density of states, per eV and atom and averaged over about 0.1 eV, is highest (1.21) at the upper end of that range. Within 1.5 eV of the Fermi level it is lowest (0.29) at +0.05 eV.", "The rest of the states lies in shells that aren't named, such as most elements' outer s, or in no orbital, as between the atoms. At the Fermi level it is so large that the named shells are a poor description. Most metals' empty p shells aren't projected on, so their neighbours' counts and shares take in part of that weight."]}, "run_times": {"this_property": ["Our DFT code, r²SCAN single point with density of states (9 atoms, 500 k-points, 2,592-point k-mesh for the density of states): 34 s on 16 vCPUs (AMD EPYC)."]}}